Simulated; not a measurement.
{"formula": "La2CoNi2", "space_group": "C2/m", "property": "relaxed structure and formation energy", "method": {"name": "r²SCAN", "program": "dft", "known_error": "On magnetic metals in our tests, it missed measured formation enthalpies by 0.08 eV per atom and volumes by 2% on average. Its competing phases and elements may have used any of our builds. Put on one zero, their energies agreed within 0.13 meV per atom in nine of ten, but about one magnetic run in fifty ended in another state."}, "notes": ["A learned potential took the relaxation's first steps, and DFT finished it. No distortion of lower symmetry was looked for, except any that an order of spins or orbitals brings, so the crystal may be unstable against one.", "The hull is built from a list of measured and predicted phases of these elements, in the same method. Most of those were relaxed by a learned potential and then loosely by DFT, which in a few left the potential's cell as it was.", "In our tests the cohesive energies of 22 transition metals missed by 0.4 eV per atom on average, and a compound carries its elements' errors in proportion.", "The states at the Fermi level are averaged over about 0.1 eV.", "A label such as La1 counts that element's sites, in the structure's order.", "The formation energy is relative to double hcp La, ferromagnetic fcc Co (lower in r²SCAN than its usual form) and ferromagnetic fcc Ni.", "Our list of phases has no other structure of this formula, so none was compared.", "r²SCAN puts the magnetic metals Cr, Fe and Co too low in energy beside many of their compounds, so one that has been made can seem unstable, most of all where that element is among its competing phases. In our tests, the formation energies of CoSb, Co₂P, Zr₂Co, HfCo₂, FeGe, FeSi and Cr₃Si lay about 0.1 to 0.2 eV per atom above measured ones, but those of Pt's alloys with Cr or Fe (CrPt₃, FePt, FePt₃ and Fe₃Pt) lay about as far below.", "r²SCAN can give a metal moments that are too large, or that the real one lacks, and can choose the wrong order."], "values": {"formation_energy_eV_per_atom": -0.126, "energy_above_hull_meV_per_atom": 85, "cohesive_energy_eV_per_atom": 4.5, "band_gap_eV": 0.0, "states_at_fermi_level_per_eV_per_atom": 0.67, "unenhanced_sommerfeld_coefficient_mJ_per_K2_per_mol_of_atoms": 1.57, "density_g_per_cm3": 7.19, "volume_Å3_per_atom": 20.97, "magnetic_order": "antiferromagnetic", "kind_of_order_is_decided_in_this_method": true, "net_moment_μB_per_formula_unit": 0.0, "dimensions_of_bonding": 3, "is_polar": false, "nearest_neighbours_Å": {"Co–Ni": 2.3, "La–Ni": 2.95, "La–Co": 3.02}, "neighbours": {"La1": "6 Ni at 2.95 to 3.22 Å, 2 Co at 3.02 Å and 8 La at 3.61 to 4.05 Å", "La2": "4 Co (2 at 3.03, 1 at 3.14 and 1 at 3.18 Å), 7 Ni at 3.05 to 3.30 Å and 8 La at 3.89 to 4.10 Å", "Co": "3 Ni (1 at 2.30 and 2 at 2.36 Å) and 6 La at 3.02 to 3.18 Å", "Ni1": "2 Co at 2.36 Å, 1 Ni at 2.41 Å and 6 La at 2.97 to 3.14 Å", "Ni2": "1 Co at 2.30 Å, 1 Ni at 2.52 Å (Co–Ni–Ni 118°) and 7 La at 2.95 to 3.30 Å"}, "lowest_mixture_of_other_formulas": [{"formula": "LaNi", "space_group": "Cmcm", "share_of_atoms": 0.8, "formation_energy_eV_per_atom": -0.264, "structure_is_from": "the Materials Project"}, {"formula": "Co", "share_of_atoms": 0.2}], "energy_above_that_mixture_meV_per_atom": 85}, "structure": {"cell": {"a": 10.718, "b": 4.048, "c": 10.62, "beta": 114.45}, "sites": [["La", "4i", 0.0968, 0, 0.3957], ["La", "4i", 0.3019, 0, 0.8606], ["Co", "4i", 0.423, 0, 0.1849], ["Ni", "4i", 0.0416, 0, 0.9108], ["Ni", "4i", 0.3938, 0, 0.388]], "relaxed_in": "r²SCAN", "before_relaxation": {"source": "a calculated one from the Alexandria database", "space_group": "C2/m", "cell": {"a": 10.584, "b": 4.044, "c": 10.658, "beta": 114.67}, "sites": [["La", "4i", 0.0972, 0, 0.3931], ["La", "4i", 0.2976, 0, 0.8613], ["Co", "4i", 0.4294, 0, 0.1835], ["Ni", "4i", 0.0366, 0, 0.9094], ["Ni", "4i", 0.3875, 0, 0.3865]]}}, "run_times": {"relaxation_and_ground_state": ["The learned potential PET-OMat, first guess at the structure, which DFT may not use (10 atoms): 8 s on 4 vCPUs (AMD EPYC).", "r²SCAN single point, 2 runs (10 atoms): 13 s (240 k-points, light settings) and 31 s (48 k-points, spin-polarised) on 4 vCPUs.", "r²SCAN single point, 17 runs (spin-polarised): from 10 s (10 atoms, 240 k-points, light settings) to 81 s (20 atoms, 120 k-points, light settings) on 16 vCPUs, summing to 11 min.", "r²SCAN relaxation, 2 runs (spin-polarised): 26 s (10 atoms, 240 k-points, 6 steps) and 52 s (20 atoms, 108 k-points, 5 steps) on 16 vCPUs.", "r²SCAN single point with band energies (20 atoms, 240 k-points, bands at 168 k-points, spin-polarised): 91 s on 16 vCPUs (AMD EPYC).", "Together these used 3.7 vCPU-hours."]}}